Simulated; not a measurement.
{"material": "amorphous Al₀.₉Sr₀.₁O₀.₈₈N₀.₃₈ on GaN", "family": "amorphous insulators on GaN and silicon carbide", "design": {"channel": "GaN", "host": "Al", "guest": "Sr", "share": 0.1, "nitrogen": 0.3}, "what": "one periodic stack of amorphous Al₀.₉Sr₀.₁O₀.₈₈N₀.₃₈ and GaN(0001), with two interfaces", "formula": "Al53Ga120Sr6H18N145O57", "method": "Quenched from the melt with the learned potential PET-MAD, and partly relaxed in r²SCAN with the channel's inner planes held. The barriers use this stack's line-up, HSE06 edges for the channel, and dielectric-dependent PBE0 edges for the vibrating glass. The channel is two mirrored halves, whose backs are capped with hydrogen and face each other across a gap.", "check_against_measurements": {"summary": "Barriers for holes were compared with 18 photoemission values from three groups, mostly of simple oxides on GaN. A change of insulator within one group's values was 0.63 eV off, against 1.03 eV for predicting no change, but among the metal oxides alone it was hardly better than predicting no change. Barriers for electrons failed the same check (1.6 eV off, no better than no change), and oxynitrides, the interface's own dipole and the other properties are unchecked.", "properties": {"barrier for holes": {"bar": "missed, with an error in a change of 0.63 eV, where 0.5 was allowed and predicting no change gives 1.03", "least_change_taken_as_resolved": "0.65 eV"}}, "failed": {"barrier for electrons": "an error in a change of 1.63 eV, against a bar of 0.50 and 1.60 for predicting no change"}}, "known_limit": "Against 12 measured cases on GaN and SiC, ten of this method's conduction edges were within about 0.8 eV, as often high as low. MgO's was about 3 eV too low, and that of an oxide of Al and Ti 1.5 eV too high. So a change in the barrier for electrons between insulators was no better than predicting none.", "caveats": ["By our own rule, a cell is partly crystallised if its cations' strongest Bragg peak is over half a perfect crystal's. Glassy ones have 0.15 to 0.4 of it, and some lie between.", "The hybrid's gaps of these glasses can miss those of real films by about 2 eV either way. Silica's is 9.9 eV against a measured 8.9 (Afanas'ev and Stesmans, 2000), and MgO's barriers on GaN are 2.3 eV for holes and 0.1 for electrons, against a measured 1.2 and 2.8 (Supardan and colleagues, 2019)."], "against_photoemission": "This very pair wasn't compared. In the check's Al₂O₃ on GaN, the insulator's conduction edge over the channel's valence edge is 0.13 eV above the median of 3 series of measurements (whose values span 0.8 eV), and the barrier for holes is within 0.1 eV of the median of 2 series of measurements (whose values span 0.8 eV). Nitrogen moves the valence edge, and this design may miss by another amount.", "quench_ps": 13.8, "partly_crystallised": false, "strongest_bragg_peak_of_the_cations": 0.178, "barriers_ev": {"electrons": 3.214, "holes": -1.292}, "r2scan_gap_at_one_k_point_ev": 0.115, "largest_force_left_ev_angstrom": 0.053, "structure_from_learned_potential": {"lattice_angstrom": [[9.567, 5.524, 0.0], [-9.567, 5.524, 0.0], [0.0, 0.0, 47.768]], "sites_fractional": [["Ga", 0.9933, 0.4968, 0.5851], ["Ga", 0.1613, 0.8345, 0.588], ["Ga", 0.9965, 0.9993, 0.5828], ["Ga", 0.1652, 0.333, 0.5888], ["Ga", 0.3343, 0.669, 0.5884], ["Ga", 0.332, 0.1657, 0.5831], ["Ga", 0.5001, 0.4994, 0.5875], ["Ga", 0.6628, 0.8358, 0.5867], ["Ga", 0.4934, 0.0024, 0.5892], ["Ga", 0.6628, 0.3288, 0.5846], ["Ga", 0.8315, 0.674, 0.5877], ["Ga", 0.8282, 0.1616, 0.591], ["N", 0.1622, 0.6645, 0.5757], ["N", 0.3273, 0.9945, 0.5732], ["N", 0.1648, 0.1705, 0.5723], ["N", 0.3316, 0.5008, 0.5748], ["N", 0.4945, 0.8356, 0.5739], ["N", 0.4997, 0.3348, 0.5725], ["N", 0.6639, 0.6675, 0.5734], ["N", 0.8296, 0.0021, 0.5734], ["N", 0.6655, 0.1629, 0.574], ["N", 0.8306, 0.5031, 0.5751], ["N", 0.9984, 0.8313, 0.5727], ["N", 0.9951, 0.3308, 0.5757], ["Ga", 0.1673, 0.6671, 0.5331], ["Ga", 0.3333, 0.9985, 0.5326], ["Ga", 0.1667, 0.168, 0.532], ["Ga", 0.3333, 0.5001, 0.5335], ["Ga", 0.4993, 0.8339, 0.5333], ["Ga", 0.5001, 0.3344, 0.532], ["Ga", 0.6662, 0.6669, 0.5329], ["Ga", 0.8318, 0.0006, 0.5327], ["Ga", 0.6666, 0.1647, 0.5332], ["Ga", 0.8328, 0.501, 0.5327], ["Ga", 0.0001, 0.8325, 0.5322], ["Ga", 0.9991, 0.3314, 0.5334], ["N", 0.0, 0.5, 0.5196], ["N", 0.1667, 0.8333, 0.5196], ["N", 0.0, 0.0, 0.5196], ["N", 0.1667, 0.3333, 0.5196], ["N", 0.3333, 0.6667, 0.5196], ["N", 0.3333, 0.1667, 0.5196], ["N", 0.5, 0.5, 0.5196], ["N", 0.6667, 0.8333, 0.5196], ["N", 0.5, 0.0, 0.5196], ["N", 0.6667, 0.3333, 0.5196], ["N", 0.8333, 0.6667, 0.5196], ["N", 0.8333, 0.1667, 0.5196], ["Ga", 0.0, 0.5, 0.4786], ["Ga", 0.1667, 0.8333, 0.4786], ["Ga", 0.0, 0.0, 0.4786], ["Ga", 0.1667, 0.3333, 0.4786], ["Ga", 0.3333, 0.6667, 0.4786], ["Ga", 0.3333, 0.1667, 0.4786], ["Ga", 0.5, 0.5, 0.4786], ["Ga", 0.6667, 0.8333, 0.4786], ["Ga", 0.5, 0.0, 0.4786], ["Ga", 0.6667, 0.3333, 0.4786], ["Ga", 0.8333, 0.6667, 0.4786], ["Ga", 0.8333, 0.1667, 0.4786], ["N", 0.1667, 0.6667, 0.4652], ["N", 0.3333, 1.0, 0.4652], ["N", 0.1667, 0.1667, 0.4652], ["N", 0.3333, 0.5, 0.4652], ["N", 0.5, 0.8333, 0.4652], ["N", 0.5, 0.3333, 0.4652], ["N", 0.6667, 0.6667, 0.4652], ["N", 0.8333, 1.0, 0.4652], ["N", 0.6667, 0.1667, 0.4652], ["N", 0.8333, 0.5, 0.4652], ["N", 0.0, 0.8333, 0.4652], ["N", 1.0, 0.3333, 0.4652], ["Ga", 0.1667, 0.6667, 0.4243], ["Ga", 0.3333, 1.0, 0.4243], ["Ga", 0.1667, 0.1667, 0.4243], ["Ga", 0.3333, 0.5, 0.4243], ["Ga", 0.5, 0.8333, 0.4243], ["Ga", 0.5, 0.3333, 0.4243], ["Ga", 0.6667, 0.6667, 0.4243], ["Ga", 0.8333, 1.0, 0.4243], ["Ga", 0.6667, 0.1667, 0.4243], ["Ga", 0.8333, 0.5, 0.4243], ["Ga", 0.0, 0.8333, 0.4243], ["Ga", 1.0, 0.3333, 0.4243], ["N", 0.0, 0.5, 0.4109], ["N", 0.1667, 0.8333, 0.4109], ["N", 0.0, 0.0, 0.4109], ["N", 0.1667, 0.3333, 0.4109], ["N", 0.3333, 0.6667, 0.4109], ["N", 0.3333, 0.1667, 0.4109], ["N", 0.5, 0.5, 0.4109], ["N", 0.6667, 0.8333, 0.4109], ["N", 0.5, 0.0, 0.4109], ["N", 0.6667, 0.3333, 0.4109], ["N", 0.8333, 0.6667, 0.4109], ["N", 0.8333, 0.1667, 0.4109], ["Ga", 0.0, 0.5, 0.3699], ["Ga", 0.1667, 0.8333, 0.3699], ["Ga", 0.0, 0.0, 0.3699], ["Ga", 0.1667, 0.3333, 0.3699], ["Ga", 0.3333, 0.6667, 0.3699], ["Ga", 0.3333, 0.1667, 0.3699], ["Ga", 0.5, 0.5, 0.3699], ["Ga", 0.6667, 0.8333, 0.3699], ["Ga", 0.5, 0.0, 0.3699], ["Ga", 0.6667, 0.3333, 0.3699], ["Ga", 0.8333, 0.6667, 0.3699], ["Ga", 0.8333, 0.1667, 0.3699], ["N", 0.1667, 0.6667, 0.3565], ["N", 0.3333, 1.0, 0.3565], ["N", 0.1667, 0.1667, 0.3565], ["N", 0.3333, 0.5, 0.3565], ["N", 0.5, 0.8333, 0.3565], ["N", 0.5, 0.3333, 0.3565], ["N", 0.6667, 0.6667, 0.3565], ["N", 0.8333, 1.0, 0.3565], ["N", 0.6667, 0.1667, 0.3565], ["N", 0.8333, 0.5, 0.3565], ["N", 0.0, 0.8333, 0.3565], ["N", 1.0, 0.3333, 0.3565], ["H", 0.3333, 1.0, 0.3351], ["H", 0.1667, 0.1667, 0.3351], ["H", 0.3333, 0.5, 0.3351], ["H", 0.5, 0.8333, 0.3351], ["H", 0.6667, 0.6667, 0.3351], ["H", 0.6667, 0.1667, 0.3351], ["H", 0.8333, 0.5, 0.3351], ["H", 0.0, 0.8333, 0.3351], ["H", 1.0, 0.3333, 0.3351], ["Ga", 0.0052, 0.5005, 0.0082], ["Ga", 0.1731, 0.8338, 0.0023], ["Ga", 0.9945, 0.996, 0.9978], ["Ga", 0.1807, 0.3407, 0.9952], ["Ga", 0.3453, 0.6694, 0.0013], ["Ga", 0.3326, 0.1596, 0.999], ["Ga", 0.5061, 0.5001, 0.9979], ["Ga", 0.6728, 0.837, 0.0067], ["Ga", 0.5164, 0.0144, 0.9998], ["Ga", 0.6723, 0.3361, 0.9992], ["Ga", 0.8422, 0.6724, 0.0037], ["Ga", 0.8434, 0.1749, 0.0001], ["N", 0.1751, 0.6672, 0.014], ["N", 0.3418, 0.0009, 0.0134], ["N", 0.1652, 0.1655, 0.0106], ["N", 0.3422, 0.5019, 0.0132], ["N", 0.5068, 0.841, 0.0136], ["N", 0.5018, 0.3304, 0.0121], ["N", 0.6697, 0.6675, 0.0141], ["N", 0.8376, 0.0046, 0.0145], ["N", 0.6796, 0.1779, 0.0147], ["N", 0.8378, 0.5016, 0.0147], ["N", 0.0088, 0.8404, 0.0141], ["N", 0.0155, 0.3388, 0.0137], ["Ga", 0.1691, 0.6682, 0.0558], ["Ga", 0.3354, 0.0016, 0.0545], ["Ga", 0.1664, 0.1669, 0.0529], ["Ga", 0.3338, 0.4987, 0.0539], ["Ga", 0.4999, 0.835, 0.0553], ["Ga", 0.5, 0.3326, 0.0536], ["Ga", 0.6654, 0.6648, 0.0554], ["Ga", 0.8356, 0.0021, 0.0554], ["Ga", 0.6684, 0.1685, 0.0548], ["Ga", 0.8317, 0.4988, 0.0559], ["Ga", 0.0016, 0.8357, 0.055], ["Ga", 0.0024, 0.3318, 0.055], ["N", 0.0, 0.5, 0.0678], ["N", 0.1667, 0.8333, 0.0678], ["N", 0.0, 0.0, 0.0678], ["N", 0.1667, 0.3333, 0.0678], ["N", 0.3333, 0.6667, 0.0678], ["N", 0.3333, 0.1667, 0.0678], ["N", 0.5, 0.5, 0.0678], ["N", 0.6667, 0.8333, 0.0678], ["N", 0.5, 0.0, 0.0678], ["N", 0.6667, 0.3333, 0.0678], ["N", 0.8333, 0.6667, 0.0678], ["N", 0.8333, 0.1667, 0.0678], ["Ga", 0.0, 0.5, 0.1087], ["Ga", 0.1667, 0.8333, 0.1087], ["Ga", 0.0, 0.0, 0.1087], ["Ga", 0.1667, 0.3333, 0.1087], ["Ga", 0.3333, 0.6667, 0.1087], ["Ga", 0.3333, 0.1667, 0.1087], ["Ga", 0.5, 0.5, 0.1087], ["Ga", 0.6667, 0.8333, 0.1087], ["Ga", 0.5, 0.0, 0.1087], ["Ga", 0.6667, 0.3333, 0.1087], ["Ga", 0.8333, 0.6667, 0.1087], ["Ga", 0.8333, 0.1667, 0.1087], ["N", 0.1667, 0.6667, 0.1221], ["N", 0.3333, 1.0, 0.1221], ["N", 0.1667, 0.1667, 0.1221], ["N", 0.3333, 0.5, 0.1221], ["N", 0.5, 0.8333, 0.1221], ["N", 0.5, 0.3333, 0.1221], ["N", 0.6667, 0.6667, 0.1221], ["N", 0.8333, 1.0, 0.1221], ["N", 0.6667, 0.1667, 0.1221], ["N", 0.8333, 0.5, 0.1221], ["N", 0.0, 0.8333, 0.1221], ["N", 1.0, 0.3333, 0.1221], ["Ga", 0.1667, 0.6667, 0.1631], ["Ga", 0.3333, 1.0, 0.1631], ["Ga", 0.1667, 0.1667, 0.1631], ["Ga", 0.3333, 0.5, 0.1631], ["Ga", 0.5, 0.8333, 0.1631], ["Ga", 0.5, 0.3333, 0.1631], ["Ga", 0.6667, 0.6667, 0.1631], ["Ga", 0.8333, 1.0, 0.1631], ["Ga", 0.6667, 0.1667, 0.1631], ["Ga", 0.8333, 0.5, 0.1631], ["Ga", 0.0, 0.8333, 0.1631], ["Ga", 1.0, 0.3333, 0.1631], ["N", 0.0, 0.5, 0.1765], ["N", 0.1667, 0.8333, 0.1765], ["N", 0.0, 0.0, 0.1765], ["N", 0.1667, 0.3333, 0.1765], ["N", 0.3333, 0.6667, 0.1765], ["N", 0.3333, 0.1667, 0.1765], ["N", 0.5, 0.5, 0.1765], ["N", 0.6667, 0.8333, 0.1765], ["N", 0.5, 0.0, 0.1765], ["N", 0.6667, 0.3333, 0.1765], ["N", 0.8333, 0.6667, 0.1765], ["N", 0.8333, 0.1667, 0.1765], ["Ga", 0.0, 0.5, 0.2175], ["Ga", 0.1667, 0.8333, 0.2175], ["Ga", 0.0, 0.0, 0.2175], ["Ga", 0.1667, 0.3333, 0.2175], ["Ga", 0.3333, 0.6667, 0.2175], ["Ga", 0.3333, 0.1667, 0.2175], ["Ga", 0.5, 0.5, 0.2175], ["Ga", 0.6667, 0.8333, 0.2175], ["Ga", 0.5, 0.0, 0.2175], ["Ga", 0.6667, 0.3333, 0.2175], ["Ga", 0.8333, 0.6667, 0.2175], ["Ga", 0.8333, 0.1667, 0.2175], ["N", 0.1667, 0.6667, 0.2309], ["N", 0.3333, 1.0, 0.2309], ["N", 0.1667, 0.1667, 0.2309], ["N", 0.3333, 0.5, 0.2309], ["N", 0.5, 0.8333, 0.2309], ["N", 0.5, 0.3333, 0.2309], ["N", 0.6667, 0.6667, 0.2309], ["N", 0.8333, 1.0, 0.2309], ["N", 0.6667, 0.1667, 0.2309], ["N", 0.8333, 0.5, 0.2309], ["N", 0.0, 0.8333, 0.2309], ["N", 1.0, 0.3333, 0.2309], ["H", 0.3333, 1.0, 0.2522], ["H", 0.1667, 0.1667, 0.2522], ["H", 0.3333, 0.5, 0.2522], ["H", 0.5, 0.8333, 0.2522], ["H", 0.6667, 0.6667, 0.2522], ["H", 0.6667, 0.1667, 0.2522], ["H", 0.8333, 0.5, 0.2522], ["H", 0.0, 0.8333, 0.2522], ["H", 1.0, 0.3333, 0.2522], ["N", 0.936, 0.7832, 0.8646], ["Al", 0.4943, 0.8455, 0.6399], ["O", 0.4793, 0.1361, 0.7758], ["N", 0.6479, 0.8333, 0.6261], ["Al", 0.3494, 0.8787, 0.8842], ["O", 0.6057, 0.9237, 0.6715], ["Al", 0.3489, 0.3003, 0.9442], ["Al", 0.2935, 0.5309, 0.8189], ["Al", 0.6664, 0.7225, 0.7492], ["O", 0.0016, 0.7603, 0.7492], ["N", 0.005, 0.4989, 0.6506], ["O", 0.2882, 0.1798, 0.811], ["O", 0.3189, 0.1535, 0.621], ["N", 0.3277, 0.6694, 0.63], ["Al", 0.5723, 0.4085, 0.741], ["Al", 0.5568, 0.5319, 0.8365], ["Al", 0.3346, 0.496, 0.641], ["O", 0.9014, 0.3564, 0.9228], ["N", 0.8725, 0.1977, 0.9622], ["Al", 0.3867, 0.5525, 0.9424], ["N", 0.6389, 0.5311, 0.8704], ["O", 0.1272, 0.0414, 0.7343], ["O", 0.7644, 0.2722, 0.8205], ["O", 0.4247, 0.3562, 0.7636], ["Al", 0.8916, 0.5497, 0.676], ["Sr", 0.0858, 0.6787, 0.844], ["Al", 0.1932, 0.5825, 0.7759], ["Al", 0.0203, 0.1897, 0.8817], ["Al", 0.4705, 0.7913, 0.7473], ["Sr", 0.9712, 0.34, 0.7222], ["O", 0.4021, 0.3684, 0.8545], ["Al", 0.8579, 0.7462, 0.8307], ["Al", 0.6574, 0.1691, 0.6417], ["O", 0.8125, 0.8262, 0.7248], ["Al", 0.1563, 0.6584, 0.6386], ["Al", 0.9209, 0.7994, 0.9385], ["N", 0.8224, 0.1622, 0.6324], ["N", 0.5016, 0.4081, 0.7074], ["N", 0.5112, 0.4907, 0.9579], ["O", 0.6516, 0.6758, 0.6762], ["O", 0.3743, 0.6895, 0.9624], ["O", 0.7124, 0.9664, 0.8194], ["O", 0.2907, 0.7283, 0.7536], ["Al", 0.0916, 0.9439, 0.8793], ["O", 0.7002, 0.3688, 0.9595], ["Al", 0.5423, 0.9821, 0.9315], ["O", 0.0102, 0.2462, 0.6809], ["O", 0.5211, 0.9716, 0.7297], ["O", 0.9154, 0.1855, 0.8009], ["Al", 0.8205, 0.7877, 0.69], ["Al", 0.2365, 0.964, 0.9384], ["Al", 0.3636, 0.4743, 0.7497], ["Al", 0.9988, 0.8657, 0.6465], ["O", 0.3237, 0.5272, 0.7815], ["O", 0.2005, 0.3661, 0.7356], ["Al", 0.6912, 0.038, 0.8902], ["N", 0.7068, 0.5802, 0.7555], ["Sr", 0.1273, 0.2165, 0.7794], ["Al", 0.4407, 0.2555, 0.7918], ["O", 0.0877, 0.3844, 0.8845], ["Al", 0.6062, 0.7819, 0.8108], ["N", 0.5249, 0.9104, 0.8748], ["Al", 0.1662, 0.1477, 0.6345], ["O", 0.1323, 0.8023, 0.6281], ["O", 0.308, 0.1329, 0.9593], ["O", 0.6132, 0.2721, 0.7288], ["N", 0.3522, 0.8964, 0.9234], ["O", 0.6379, 0.151, 0.912], ["O", 0.5689, 0.0698, 0.9638], ["Al", 0.9109, 0.3581, 0.886], ["Sr", 0.6132, 0.2934, 0.8551], ["O", 0.7594, 0.1596, 0.7622], ["O", 0.6482, 0.3076, 0.623], ["O", 0.8308, 0.7128, 0.6259], ["O", 0.1676, 0.0286, 0.6611], ["Al", 0.8098, 0.1462, 0.8314], ["O", 0.9058, 0.6433, 0.8114], ["N", 0.1112, 0.1125, 0.8658], ["O", 0.4164, 0.313, 0.9116], ["O", 0.9029, 0.5207, 0.7123], ["Al", 0.6946, 0.525, 0.9472], ["O", 0.3475, 0.5067, 0.6764], ["O", 0.18, 0.8156, 0.9643], ["Al", 0.4661, 0.4492, 0.8879], ["O", 0.795, 0.6393, 0.9188], ["Al", 0.7404, 0.5443, 0.7932], ["N", 0.4642, 0.6469, 0.8363], ["Al", 0.0005, 0.3152, 0.6494], ["O", 0.9971, 0.164, 0.9189], ["Al", 0.8745, 0.581, 0.7455], ["Al", 0.5347, 0.0062, 0.6924], ["Al", 0.6632, 0.6822, 0.6387], ["Al", 0.2387, 0.2388, 0.8411], ["O", 0.6468, 0.181, 0.6797], ["Al", 0.4564, 0.7216, 0.8706], ["Al", 0.4955, 0.5616, 0.6969], ["O", 0.5803, 0.4036, 0.8113], ["Sr", 0.2441, 0.9061, 0.7326], ["Al", 0.3473, 0.0536, 0.6523], ["N", 0.6906, 0.9492, 0.924], ["N", 0.4914, 0.645, 0.7307], ["Sr", 0.2194, 0.2315, 0.6997], ["O", 0.0318, 0.4316, 0.7702], ["N", 0.4863, 0.0075, 0.6295], ["O", 0.3635, 0.9593, 0.6823], ["N", 0.6186, 0.8361, 0.772], ["Al", 0.816, 0.6154, 0.8824], ["O", 0.2042, 0.622, 0.8116], ["O", 0.8083, 0.441, 0.7729], ["Al", 0.7715, 0.983, 0.65], ["O", 0.8781, 0.9246, 0.6657], ["Al", 0.0332, 0.3202, 0.9387], ["O", 0.9108, 0.9369, 0.9615], ["O", 0.4544, 0.2335, 0.6648], ["N", 0.1685, 0.3233, 0.6296], ["N", 0.8439, 0.1735, 0.87], ["O", 0.2717, 0.6885, 0.8755], ["Al", 0.744, 0.2439, 0.9425], ["Al", 0.5867, 0.3101, 0.6929], ["N", 0.5112, 0.5044, 0.6281], ["O", 0.9411, 0.7353, 0.676], ["Al", 0.2558, 0.7324, 0.9436], ["Al", 0.5957, 0.1362, 0.7517], ["O", 0.8396, 0.6651, 0.9662], ["O", 0.7083, 0.4491, 0.6686], ["O", 0.9128, 0.9745, 0.7729], ["O", 0.0158, 0.0017, 0.6207], ["Al", 0.8632, 0.32, 0.7872], ["O", 0.1893, 0.3565, 0.8272], ["Al", 0.2243, 0.5423, 0.8967], ["Al", 0.8565, 0.043, 0.9412], ["Al", 0.565, 0.3807, 0.6433], ["N", 0.0777, 0.9112, 0.919], ["Al", 0.7838, 0.0181, 0.7822], ["O", 0.8725, 0.485, 0.8748], ["O", 0.2379, 0.9238, 0.8683], ["N", 0.4033, 0.5717, 0.9024], ["Al", 0.9712, 0.9052, 0.7468], ["N", 0.2191, 0.3683, 0.9548], ["N", 0.6943, 0.6793, 0.8132], ["O", 0.1611, 0.5663, 0.9289]]}, "structure_after_r2scan": {"lattice_angstrom": [[9.567, 5.524, 0.0], [-9.567, 5.524, 0.0], [0.0, 0.0, 47.768]], "sites_fractional": [["Ga", 0.9922, 0.496, 0.586], ["Ga", 0.1598, 0.8323, 0.5883], ["Ga", 0.9948, 0.9976, 0.5833], ["Ga", 0.1633, 0.3308, 0.5889], ["Ga", 0.3323, 0.6674, 0.5886], ["Ga", 0.3295, 0.1634, 0.5837], ["Ga", 0.4985, 0.4976, 0.5877], ["Ga", 0.661, 0.8339, 0.5872], ["Ga", 0.4916, 0.0005, 0.5892], ["Ga", 0.6609, 0.3273, 0.585], ["Ga", 0.8296, 0.6726, 0.588], ["Ga", 0.8257, 0.1597, 0.5913], ["N", 0.1611, 0.6635, 0.5753], ["N", 0.3256, 0.9932, 0.5731], ["N", 0.1628, 0.1683, 0.5723], ["N", 0.3301, 0.4993, 0.5748], ["N", 0.4933, 0.834, 0.5739], ["N", 0.4973, 0.3325, 0.5726], ["N", 0.6624, 0.6662, 0.5734], ["N", 0.8281, 0.0003, 0.5735], ["N", 0.6639, 0.162, 0.5738], ["N", 0.8291, 0.5018, 0.5752], ["N", 0.9971, 0.8301, 0.5729], ["N", 0.9934, 0.3297, 0.5758], ["Ga", 0.1669, 0.6669, 0.5334], ["Ga", 0.333, 0.9983, 0.5328], ["Ga", 0.1664, 0.1678, 0.5323], ["Ga", 0.3331, 0.5, 0.5338], ["Ga", 0.4991, 0.8338, 0.5335], ["Ga", 0.4998, 0.3341, 0.5324], ["Ga", 0.666, 0.6668, 0.5331], ["Ga", 0.8316, 0.0004, 0.5331], ["Ga", 0.6664, 0.1646, 0.5334], ["Ga", 0.8328, 0.501, 0.5332], ["Ga", 0.0, 0.8324, 0.5326], ["Ga", 0.9988, 0.3315, 0.5338], ["N", 0.0, 0.5, 0.5196], ["N", 0.1667, 0.8333, 0.5196], ["N", 0.0, 0.0, 0.5196], ["N", 0.1667, 0.3333, 0.5196], ["N", 0.3333, 0.6667, 0.5196], ["N", 0.3333, 0.1667, 0.5196], ["N", 0.5, 0.5, 0.5196], ["N", 0.6667, 0.8333, 0.5196], ["N", 0.5, 0.0, 0.5196], ["N", 0.6667, 0.3333, 0.5196], ["N", 0.8333, 0.6667, 0.5196], ["N", 0.8333, 0.1667, 0.5196], ["Ga", 0.0, 0.5, 0.4786], ["Ga", 0.1667, 0.8333, 0.4786], ["Ga", 0.0, 0.0, 0.4786], ["Ga", 0.1667, 0.3333, 0.4786], ["Ga", 0.3333, 0.6667, 0.4786], ["Ga", 0.3333, 0.1667, 0.4786], ["Ga", 0.5, 0.5, 0.4786], ["Ga", 0.6667, 0.8333, 0.4786], ["Ga", 0.5, 0.0, 0.4786], ["Ga", 0.6667, 0.3333, 0.4786], ["Ga", 0.8333, 0.6667, 0.4786], ["Ga", 0.8333, 0.1667, 0.4786], ["N", 0.1667, 0.6667, 0.4652], ["N", 0.3333, 1.0, 0.4652], ["N", 0.1667, 0.1667, 0.4652], ["N", 0.3333, 0.5, 0.4652], ["N", 0.5, 0.8333, 0.4652], ["N", 0.5, 0.3333, 0.4652], ["N", 0.6667, 0.6667, 0.4652], ["N", 0.8333, 1.0, 0.4652], ["N", 0.6667, 0.1667, 0.4652], ["N", 0.8333, 0.5, 0.4652], ["N", 0.0, 0.8333, 0.4652], ["N", 1.0, 0.3333, 0.4652], ["Ga", 0.1667, 0.6667, 0.4243], ["Ga", 0.3333, 1.0, 0.4243], ["Ga", 0.1667, 0.1667, 0.4243], ["Ga", 0.3333, 0.5, 0.4243], ["Ga", 0.5, 0.8333, 0.4243], ["Ga", 0.5, 0.3333, 0.4243], ["Ga", 0.6667, 0.6667, 0.4243], ["Ga", 0.8333, 1.0, 0.4243], ["Ga", 0.6667, 0.1667, 0.4243], ["Ga", 0.8333, 0.5, 0.4243], ["Ga", 0.0, 0.8333, 0.4243], ["Ga", 1.0, 0.3333, 0.4243], ["N", 0.0, 0.5, 0.4109], ["N", 0.1667, 0.8333, 0.4109], ["N", 0.0, 0.0, 0.4109], ["N", 0.1667, 0.3333, 0.4109], ["N", 0.3333, 0.6667, 0.4109], ["N", 0.3333, 0.1667, 0.4109], ["N", 0.5, 0.5, 0.4109], ["N", 0.6667, 0.8333, 0.4109], ["N", 0.5, 0.0, 0.4109], ["N", 0.6667, 0.3333, 0.4109], ["N", 0.8333, 0.6667, 0.4109], ["N", 0.8333, 0.1667, 0.4109], ["Ga", 0.0, 0.5, 0.3699], ["Ga", 0.1667, 0.8333, 0.3699], ["Ga", 0.0, 0.0, 0.3699], ["Ga", 0.1667, 0.3333, 0.3699], ["Ga", 0.3333, 0.6667, 0.3699], ["Ga", 0.3333, 0.1667, 0.3699], ["Ga", 0.5, 0.5, 0.3699], ["Ga", 0.6667, 0.8333, 0.3699], ["Ga", 0.5, 0.0, 0.3699], ["Ga", 0.6667, 0.3333, 0.3699], ["Ga", 0.8333, 0.6667, 0.3699], ["Ga", 0.8333, 0.1667, 0.3699], ["N", 0.1667, 0.6667, 0.3565], ["N", 0.3333, 1.0, 0.3565], ["N", 0.1667, 0.1667, 0.3565], ["N", 0.3333, 0.5, 0.3565], ["N", 0.5, 0.8333, 0.3565], ["N", 0.5, 0.3333, 0.3565], ["N", 0.6667, 0.6667, 0.3565], ["N", 0.8333, 1.0, 0.3565], ["N", 0.6667, 0.1667, 0.3565], ["N", 0.8333, 0.5, 0.3565], ["N", 0.0, 0.8333, 0.3565], ["N", 1.0, 0.3333, 0.3565], ["H", 0.3333, 1.0, 0.3351], ["H", 0.1667, 0.1667, 0.3351], ["H", 0.3333, 0.5, 0.3351], ["H", 0.5, 0.8333, 0.3351], ["H", 0.6667, 0.6667, 0.3351], ["H", 0.6667, 0.1667, 0.3351], ["H", 0.8333, 0.5, 0.3351], ["H", 0.0, 0.8333, 0.3351], ["H", 1.0, 0.3333, 0.3351], ["Ga", 0.0032, 0.499, 0.007], ["Ga", 0.1711, 0.8321, 0.002], ["Ga", 0.9923, 0.9945, 0.9974], ["Ga", 0.1783, 0.339, 0.9945], ["Ga", 0.3435, 0.6679, 0.0009], ["Ga", 0.3304, 0.1573, 0.9986], ["Ga", 0.5032, 0.4981, 0.9975], ["Ga", 0.6732, 0.8365, 0.0047], ["Ga", 0.5141, 0.0123, 0.9995], ["Ga", 0.6698, 0.3339, 0.9987], ["Ga", 0.8399, 0.6709, 0.0031], ["Ga", 0.8411, 0.1736, 0.9998], ["N", 0.1735, 0.6656, 0.0141], ["N", 0.3398, 0.9994, 0.0134], ["N", 0.1639, 0.164, 0.0106], ["N", 0.3401, 0.5005, 0.0131], ["N", 0.5064, 0.8396, 0.0133], ["N", 0.4998, 0.3286, 0.0121], ["N", 0.6679, 0.6666, 0.0139], ["N", 0.8363, 0.0037, 0.0145], ["N", 0.6772, 0.1764, 0.0146], ["N", 0.836, 0.5002, 0.0144], ["N", 0.0068, 0.8385, 0.0139], ["N", 0.0139, 0.3378, 0.0136], ["Ga", 0.1687, 0.6676, 0.0554], ["Ga", 0.3352, 0.0015, 0.0541], ["Ga", 0.1659, 0.1667, 0.0525], ["Ga", 0.3335, 0.4984, 0.0536], ["Ga", 0.5004, 0.8349, 0.0546], ["Ga", 0.4997, 0.3323, 0.0533], ["Ga", 0.6651, 0.6652, 0.0549], ["Ga", 0.8349, 0.0015, 0.055], ["Ga", 0.6682, 0.1685, 0.0544], ["Ga", 0.8317, 0.4987, 0.0553], ["Ga", 0.0013, 0.8357, 0.0546], ["Ga", 0.0025, 0.332, 0.0545], ["N", 0.0, 0.5, 0.0678], ["N", 0.1667, 0.8333, 0.0678], ["N", 0.0, 0.0, 0.0678], ["N", 0.1667, 0.3333, 0.0678], ["N", 0.3333, 0.6667, 0.0678], ["N", 0.3333, 0.1667, 0.0678], ["N", 0.5, 0.5, 0.0678], ["N", 0.6667, 0.8333, 0.0678], ["N", 0.5, 0.0, 0.0678], ["N", 0.6667, 0.3333, 0.0678], ["N", 0.8333, 0.6667, 0.0678], ["N", 0.8333, 0.1667, 0.0678], ["Ga", 0.0, 0.5, 0.1087], ["Ga", 0.1667, 0.8333, 0.1087], ["Ga", 0.0, 0.0, 0.1087], ["Ga", 0.1667, 0.3333, 0.1087], ["Ga", 0.3333, 0.6667, 0.1087], ["Ga", 0.3333, 0.1667, 0.1087], ["Ga", 0.5, 0.5, 0.1087], ["Ga", 0.6667, 0.8333, 0.1087], ["Ga", 0.5, 0.0, 0.1087], ["Ga", 0.6667, 0.3333, 0.1087], ["Ga", 0.8333, 0.6667, 0.1087], ["Ga", 0.8333, 0.1667, 0.1087], ["N", 0.1667, 0.6667, 0.1221], ["N", 0.3333, 1.0, 0.1221], ["N", 0.1667, 0.1667, 0.1221], ["N", 0.3333, 0.5, 0.1221], ["N", 0.5, 0.8333, 0.1221], ["N", 0.5, 0.3333, 0.1221], ["N", 0.6667, 0.6667, 0.1221], ["N", 0.8333, 1.0, 0.1221], ["N", 0.6667, 0.1667, 0.1221], ["N", 0.8333, 0.5, 0.1221], ["N", 0.0, 0.8333, 0.1221], ["N", 1.0, 0.3333, 0.1221], ["Ga", 0.1667, 0.6667, 0.1631], ["Ga", 0.3333, 1.0, 0.1631], ["Ga", 0.1667, 0.1667, 0.1631], ["Ga", 0.3333, 0.5, 0.1631], ["Ga", 0.5, 0.8333, 0.1631], ["Ga", 0.5, 0.3333, 0.1631], ["Ga", 0.6667, 0.6667, 0.1631], ["Ga", 0.8333, 1.0, 0.1631], ["Ga", 0.6667, 0.1667, 0.1631], ["Ga", 0.8333, 0.5, 0.1631], ["Ga", 0.0, 0.8333, 0.1631], ["Ga", 1.0, 0.3333, 0.1631], ["N", 0.0, 0.5, 0.1765], ["N", 0.1667, 0.8333, 0.1765], ["N", 0.0, 0.0, 0.1765], ["N", 0.1667, 0.3333, 0.1765], ["N", 0.3333, 0.6667, 0.1765], ["N", 0.3333, 0.1667, 0.1765], ["N", 0.5, 0.5, 0.1765], ["N", 0.6667, 0.8333, 0.1765], ["N", 0.5, 0.0, 0.1765], ["N", 0.6667, 0.3333, 0.1765], ["N", 0.8333, 0.6667, 0.1765], ["N", 0.8333, 0.1667, 0.1765], ["Ga", 0.0, 0.5, 0.2175], ["Ga", 0.1667, 0.8333, 0.2175], ["Ga", 0.0, 0.0, 0.2175], ["Ga", 0.1667, 0.3333, 0.2175], ["Ga", 0.3333, 0.6667, 0.2175], ["Ga", 0.3333, 0.1667, 0.2175], ["Ga", 0.5, 0.5, 0.2175], ["Ga", 0.6667, 0.8333, 0.2175], ["Ga", 0.5, 0.0, 0.2175], ["Ga", 0.6667, 0.3333, 0.2175], ["Ga", 0.8333, 0.6667, 0.2175], ["Ga", 0.8333, 0.1667, 0.2175], ["N", 0.1667, 0.6667, 0.2309], ["N", 0.3333, 1.0, 0.2309], ["N", 0.1667, 0.1667, 0.2309], ["N", 0.3333, 0.5, 0.2309], ["N", 0.5, 0.8333, 0.2309], ["N", 0.5, 0.3333, 0.2309], ["N", 0.6667, 0.6667, 0.2309], ["N", 0.8333, 1.0, 0.2309], ["N", 0.6667, 0.1667, 0.2309], ["N", 0.8333, 0.5, 0.2309], ["N", 0.0, 0.8333, 0.2309], ["N", 1.0, 0.3333, 0.2309], ["H", 0.3333, 1.0, 0.2522], ["H", 0.1667, 0.1667, 0.2522], ["H", 0.3333, 0.5, 0.2522], ["H", 0.5, 0.8333, 0.2522], ["H", 0.6667, 0.6667, 0.2522], ["H", 0.6667, 0.1667, 0.2522], ["H", 0.8333, 0.5, 0.2522], ["H", 0.0, 0.8333, 0.2522], ["H", 1.0, 0.3333, 0.2522], ["N", 0.9258, 0.7765, 0.8642], ["Al", 0.4899, 0.8422, 0.6404], ["O", 0.461, 0.121, 0.775], ["N", 0.6441, 0.8306, 0.6264], ["Al", 0.3427, 0.8722, 0.8838], ["O", 0.6005, 0.9195, 0.6717], ["Al", 0.3425, 0.2945, 0.9438], ["Al", 0.283, 0.5216, 0.8195], ["Al", 0.6578, 0.7134, 0.7498], ["O", 0.9939, 0.7517, 0.7496], ["N", 0.0016, 0.4945, 0.6504], ["O", 0.2757, 0.171, 0.8108], ["O", 0.3096, 0.146, 0.6212], ["N", 0.3238, 0.6659, 0.6299], ["Al", 0.5625, 0.3996, 0.7407], ["Al", 0.5465, 0.5222, 0.8359], ["Al", 0.3305, 0.4927, 0.6414], ["O", 0.893, 0.3505, 0.9225], ["N", 0.8687, 0.1964, 0.962], ["Al", 0.3817, 0.5475, 0.9418], ["N", 0.6315, 0.5233, 0.8697], ["O", 0.1189, 0.0324, 0.7348], ["O", 0.7533, 0.2616, 0.8207], ["O", 0.4132, 0.3451, 0.7629], ["Al", 0.8866, 0.5429, 0.6765], ["Sr", 0.0797, 0.6769, 0.8434], ["Al", 0.1829, 0.5715, 0.7763], ["Al", 0.012, 0.1811, 0.8818], ["Al", 0.4614, 0.7811, 0.7478], ["Sr", 0.9639, 0.3295, 0.7226], ["O", 0.3928, 0.3587, 0.8545], ["Al", 0.8431, 0.7322, 0.8306], ["Al", 0.6508, 0.1651, 0.6422], ["O", 0.805, 0.8195, 0.7253], ["Al", 0.1536, 0.656, 0.6394], ["Al", 0.9116, 0.792, 0.9378], ["N", 0.8168, 0.1586, 0.6323], ["N", 0.4947, 0.3993, 0.7065], ["N", 0.5055, 0.4857, 0.9578], ["O", 0.645, 0.6685, 0.6766], ["O", 0.3685, 0.6836, 0.9622], ["O", 0.7018, 0.9563, 0.8199], ["O", 0.2819, 0.718, 0.7543], ["Al", 0.082, 0.9356, 0.8791], ["O", 0.6951, 0.3646, 0.9594], ["Al", 0.5348, 0.9768, 0.9313], ["O", 0.0009, 0.2335, 0.6803], ["O", 0.5113, 0.9628, 0.73], ["O", 0.904, 0.1758, 0.8011], ["Al", 0.8132, 0.7793, 0.6907], ["Al", 0.2283, 0.9566, 0.9377], ["Al", 0.354, 0.4662, 0.7501], ["Al", 0.992, 0.8623, 0.6474], ["O", 0.3118, 0.5141, 0.7821], ["O", 0.1924, 0.3588, 0.7352], ["Al", 0.6834, 0.0285, 0.8903], ["N", 0.6979, 0.5702, 0.7551], ["Sr", 0.1154, 0.2098, 0.7798], ["Al", 0.4276, 0.2449, 0.7914], ["O", 0.0798, 0.3753, 0.8861], ["Al", 0.5963, 0.7725, 0.8108], ["N", 0.5175, 0.9028, 0.8749], ["Al", 0.16, 0.1436, 0.6355], ["O", 0.1286, 0.7973, 0.6278], ["O", 0.3016, 0.1274, 0.9593], ["O", 0.6022, 0.2613, 0.729], ["N", 0.3452, 0.8905, 0.9233], ["O", 0.6304, 0.1442, 0.912], ["O", 0.5632, 0.0667, 0.9636], ["Al", 0.9023, 0.3508, 0.8856], ["Sr", 0.6034, 0.2844, 0.8548], ["O", 0.7475, 0.1494, 0.7627], ["O", 0.6413, 0.3029, 0.623], ["O", 0.8261, 0.7107, 0.6259], ["O", 0.161, 0.0221, 0.6615], ["Al", 0.7987, 0.1355, 0.8315], ["O", 0.8923, 0.6281, 0.812], ["N", 0.1037, 0.1048, 0.8662], ["O", 0.4142, 0.3093, 0.9118], ["O", 0.8966, 0.5119, 0.7126], ["Al", 0.6876, 0.5191, 0.9465], ["O", 0.3422, 0.5052, 0.6765], ["O", 0.1755, 0.8099, 0.9644], ["Al", 0.4597, 0.4424, 0.8873], ["O", 0.7867, 0.6326, 0.9184], ["Al", 0.7288, 0.5324, 0.793], ["N", 0.4544, 0.6376, 0.8365], ["Al", 0.9958, 0.3105, 0.6497], ["O", 0.9901, 0.1572, 0.9192], ["Al", 0.8665, 0.5718, 0.7459], ["Al", 0.5267, 0.9987, 0.693], ["Al", 0.6592, 0.6795, 0.6394], ["Al", 0.229, 0.2307, 0.8412], ["O", 0.6396, 0.1733, 0.6799], ["Al", 0.4489, 0.7141, 0.8705], ["Al", 0.4881, 0.5538, 0.6975], ["O", 0.5677, 0.3911, 0.8108], ["Sr", 0.2419, 0.905, 0.7365], ["Al", 0.3406, 0.0471, 0.6526], ["N", 0.6826, 0.9429, 0.9248], ["N", 0.4821, 0.6356, 0.7311], ["Sr", 0.2136, 0.2209, 0.7011], ["O", 0.0224, 0.4199, 0.7705], ["N", 0.4818, 0.0031, 0.6292], ["O", 0.3568, 0.95, 0.6818], ["N", 0.6092, 0.8277, 0.7722], ["Al", 0.8082, 0.6077, 0.8818], ["O", 0.194, 0.6122, 0.8118], ["O", 0.7985, 0.43, 0.7729], ["Al", 0.7678, 0.9807, 0.6509], ["O", 0.8703, 0.9162, 0.6662], ["Al", 0.0284, 0.3176, 0.9374], ["O", 0.9017, 0.9308, 0.9621], ["O", 0.45, 0.2264, 0.6644], ["N", 0.1648, 0.3204, 0.6295], ["N", 0.8365, 0.1657, 0.8702], ["O", 0.2638, 0.6818, 0.8757], ["Al", 0.7375, 0.2381, 0.9421], ["Al", 0.5807, 0.3018, 0.6932], ["N", 0.5074, 0.5011, 0.6281], ["O", 0.9336, 0.7277, 0.6759], ["Al", 0.25, 0.7266, 0.9432], ["Al", 0.5852, 0.1269, 0.7521], ["O", 0.8321, 0.6598, 0.9658], ["O", 0.7047, 0.4413, 0.6687], ["O", 0.9038, 0.9661, 0.7732], ["O", 0.0097, 0.999, 0.6212], ["Al", 0.8526, 0.3102, 0.7875], ["O", 0.1768, 0.3475, 0.8282], ["Al", 0.2172, 0.5361, 0.8967], ["Al", 0.8499, 0.0386, 0.9412], ["Al", 0.5609, 0.3774, 0.6442], ["N", 0.0692, 0.9029, 0.919], ["Al", 0.7729, 0.0077, 0.7826], ["O", 0.8669, 0.4795, 0.8747], ["O", 0.2298, 0.9171, 0.8688], ["N", 0.3965, 0.5653, 0.9023], ["Al", 0.9626, 0.8962, 0.7473], ["N", 0.2146, 0.3635, 0.9544], ["N", 0.6819, 0.6672, 0.8123], ["O", 0.1542, 0.5588, 0.9293]]}, "definitions": "The barrier for holes is the channel's valence edge less the insulator's, and that for electrons is the insulator's conduction edge less the channel's. By our own rule, the glass's valence edge passes over one filled level for every 20 anions, which in oxides usually puts it 0.2 to 0.7 eV under the highest, and with nitrogen can put it further. Its conduction edge passes over up to as many empty levels that are spread over fewer than ten atoms.", "run_times": ["r²SCAN and HSE06 on the channel's crystal (4 atoms): 11 s on 16 vCPUs (Intel Xeon).", "melt, quench and vibrations of the glass with PET-MAD, 6 runs (131 atoms): 1,914 to 2,670 s each on 4 vCPUs (AMD EPYC).", "r²SCAN relaxation of the glass in the DFT code, 6 runs (131 atoms): 128 to 364 s each on 16 vCPUs (Intel Xeon).", "levels of the glass in the DFT code, once with HSE06 and twice with dielectric-dependent PBE0, 6 runs (131 atoms): 288 to 457 s each on 16 vCPUs (Intel Xeon).", "melt and quench of the insulator on the channel with PET-MAD, 10 runs (309 atoms): 590 to 2,014 s each on 16 vCPUs (AMD EPYC, Intel Xeon).", "r²SCAN relaxation of the stack in the DFT code, 10 runs (399 atoms): 454 to 1,066 s each on 16 vCPUs (Intel Xeon)."]}